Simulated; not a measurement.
{"formula": "NaCoO2", "space_group": "P6_3/mmc", "property": "band gap under pressure", "method": {"name": "r²SCAN+U (U = 2.3 eV on Co), from cells of slightly less and more volume with the shape and atoms relaxed, at 0 K", "program": "dft", "known_error": "In our tests of r²SCAN on nine mostly stiff crystals without moments, the gap's dE/d ln V was on average 1.0 eV from the measured one and its dE/dP 7 meV per GPa, though a soft crystal's error per GPa can be many times that."}, "notes": ["The remaining notes are on the crystal's structure and ground state.", "A real form can lie above another if it is made at high pressure or temperature. DFT can also misrank two forms, as r²SCAN puts rutile above anatase, and hcp Co above bcc.", "In a compound of low-spin Fe, Co or Ni without moments, the gap in r²SCAN+U can be too wide as well as too narrow."], "structure": {"cell": {"a": 2.874, "c": 10.458}, "sites": [["Na", "2c", "1/3", "2/3", 0.25], ["Co", "2a", 0, 0, 0], ["O", "4f", "1/3", "2/3", 0.5951]], "relaxed_in": "r²SCAN+U (U = 2.3 eV on Co)", "starting_structure": "a calculated one from the Materials Project"}, "values": {"gap_slope_with_pressure_meV_per_GPa": 9.1, "gap_slope_with_log_volume_eV": -1.41, "least_direct_gap_slope_with_log_volume_eV": -1.12, "hydrostatic_bulk_modulus_GPa": 156}, "ground_state": {"method": "r²SCAN+U", "program": "dft", "energy_above_hull_meV_per_atom": 13, "band_gap_eV": 2.71, "magnetic_order": "none"}, "notes_on_the_results": {"notes": ["With 2% less and more volume (steps of 0.02 in ln V), and the shape and atoms relaxed, the pressure changes by +3.26 and −2.98 GPa, which is a bulk modulus of 156 GPa. Each 1% of volume changes a by 0.28% and c by 0.44%.", "The r²SCAN+U gap changes by +28 meV when squeezed and by −28 meV when stretched, so dE/d ln V is −1.41 eV and dE/dP is 9.1 meV per GPa.", "The least direct gap changes by +22 meV when squeezed and by −22 meV when stretched, so its dE/d ln V is −1.12 eV and its dE/dP is 7.2 meV per GPa.", "The remaining notes are on the crystal's structure and ground state.", "The crystal lies 13 meV per atom above another structure of this formula, one from the Materials Project in space group R-3m."]}, "run_times": {"this_property": ["r²SCAN+U relaxation in a fixed cell, 5 runs (8 atoms, 676 k-points): from 7 s (1 step) to 16 s (3 steps) on 4 vCPUs (AMD EPYC), summing to 59 s.", "r²SCAN+U single point with band energies, 3 runs (8 atoms, 676 k-points, bands at 49 k-points): 6 to 11 s each on 4 vCPUs (AMD EPYC), summing to 24 s.", "Together these used 5.5 vCPU-minutes."]}}